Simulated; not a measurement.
{"step": "CH2CHCH* → CHCHCH* + H*", "face": "θ-CuAl₂(101)", "about": "Part of a network of reactions for the thermal atomic layer deposition of CuAl2 on itself. The slab was cut from the crystal at rev-vdW-DF2's lattice (a = 6.044, c = 4.870 Å), and is 6.3 Å thick, with its lowest 42% of atoms held and Al and Cu outermost. In rev-vdW-DF2 its surface energy is 20% above that of the lowest face that was tried, (001), at chemical potentials midway between those of the film's equilibria with its two neighbouring solids. In rev-vdW-DF2's tests of this slab with Cl, CO and an adatom, a finer k-mesh than the energies' moved an energy of adsorption by up to 0.03 eV (2.5%), a wider cell (where the site was the same) by 0.01 eV (1.1%), and more held layers by 0.11 eV (10.4%), where the percentages are of those energies' mean size. By rev-vdW-DF2's static energies this ending would take up more Al even at the film's Al-poor limit, so a lone fragment here binds to a face that would probably be partly covered. The film is taken to be this form of the crystal, though it may grow in another, or be amorphous.", "method": "Plane-wave PAW DFT in our DFT code. rev-vdW-DF2 made the structures and vibrations, from starts that learned potentials proposed, and r²SCAN+rVV10, optB88-vdW and RPBE are single points on those structures. optB88-vdW is close kin to rev-vdW-DF2, so their agreement shows little, and RPBE has no dispersion, so it binds large fragments too weakly. A star marks what is adsorbed. Each fragment is alone in its cell on a clean face, where a film that grows is crowded and rough. Energies are electronic, with no zero-point energy unless they say so. The slab is Al48Cu24, with its lowest 30 atoms held, in a cell of 1.41 nm² by 22.5 Å, with a dipole correction. Its k-mesh is 2×2 shifted for structures and 3×3 shifted for energies, which are extrapolated from a Gaussian smearing of 0.2 eV. Each energy had a search for lower electronic states. rev-vdW-DF2's also tested for a magnet, and the other methods have spin only where it found one. Wavenumbers are with the slab held still, so by the reduced mass the stretch of a bond to one of its atoms is too low, by up to about half where that atom is much the lighter. Reactants and products are each at their lowest found, and apart, from runs that aren't among those timed here. Atoms count as bonded within 1.22 times the sum of their covalent radii plus 0.1 Å, and hollows of different stacking aren't told apart.", "search": "The learned potential PET-MAD began 18 scans and 40 guesses with the bonds half made, and refined the lowest, which it also tried at 24 other places. Another learned potential climbed from 32 copies of the lowest tops. DFT tried 3 of the lowest paths, and a lower one may exist. Moves between sites and conformers are taken to be faster than the step. One calculator jumped between all these structures, which is the likely cause of any warning on its trajectory's energy.", "known_errors": ["Against 15 barriers of small molecules on Ru, Rh, Ir and NiAl, derived from measurements (three are those of functionals that match molecular beams, one of them RPBE), the mean absolute error was 0.41 eV (46% of the mean size) in rev-vdW-DF2, 0.50 (55%) in r²SCAN+rVV10, 0.35 (39%) in optB88-vdW and 0.16 (18%) in RPBE. On average rev-vdW-DF2 put the 7 from the gas 0.56 eV (77%) too low, the 5 splittings on the surface 0.29 eV (31%) too low and the 3 recombinations 0.28 eV (22%) too high. In rev-vdW-DF2, 29 differences between them of over 0.2 eV (0.87 on average) were 58% off, and 86% had the right sign. So rev-vdW-DF2 missed our pass mark (0.2 eV and 25%, with differences under 50% off and 85% right in sign). RPBE met it. Trends between faces are barely tested. No measured case had a halogen, a precursor or a large ligand, or was on Mo or a silicide.", "A random 162 steps were searched again on PET-MAD alone, about three times as hard and from another seed. In rev-vdW-DF2 its top was over 0.1 eV lower (about 14% of a typical barrier) in 24, and that much higher in 11. Only 10 of the lower ones were converged saddles that lead to the products, and those were at most 0.5 eV lower.", "As a test of the program alone, VASP made r²SCAN+rVV10 single points on the same structures for 1099 steps of smaller fragments without spin. Its barriers differed from our DFT code's by a mean 0.004 eV (0.6% of their mean size), and by at most 0.03."], "outcome": "The top is a saddle that was converged on DFT's forces, with a negative curvature along its mode. DFT relaxations from its two sides gave the structures before and after it. Those could stop at 0.05 eV/Å, so either may be a shelf and no true minimum.", "top_above_the_reactants_eV": {"rev-vdW-DF2": 1.17, "r²SCAN+rVV10": 1.1, "optB88-vdW": 1.24, "RPBE": 1.16, "range": "0.14 eV, 12% of their mean size (0.14 eV without RPBE)"}, "reaction_energy_eV": {"rev-vdW-DF2": 0.28, "r²SCAN+rVV10": 0.22, "optB88-vdW": 0.27, "RPBE": 0.29, "range": "0.07 eV, 26% of their mean size (0.06 eV without RPBE)", "signs": "agree"}, "rates": {"about": "By transition-state theory, at kT/h over the highest in free energy of the top and the two sides, with no tunnelling, diffusion or count of equivalent paths. Where two fragments meet, a constant is per site, and is to be multiplied by both coverages. The adsorbate's atoms vibrate harmonically on a rigid slab, with imaginary modes and those under 50 cm⁻¹ raised to that, which understates the entropy of what is loosely bound.", "°C": [200, 300, 400], "forward": {"rev-vdW-DF2_zero_point_change_to_the_top_eV": -0.16, "rev-vdW-DF2_prefactor_over_the_top_at_300_°C_per_s": "7.5e+12", "log10_rate_constant_per_s": {"rev-vdW-DF2": [2.0, 4.0, 5.3], "r²SCAN+rVV10": [2.7, 4.6, 5.9], "optB88-vdW": [1.3, 3.3, 4.8], "RPBE": [2.1, 4.0, 5.4], "range": [1.4, 1.3, 1.1], "range_without_RPBE": [1.4, 1.3, 1.1]}}, "backward": {"rev-vdW-DF2_zero_point_change_to_the_top_eV": -0.03, "rev-vdW-DF2_prefactor_over_the_top_at_300_°C_per_s": "1.4e+13", "log10_rate_constant_per_s": {"rev-vdW-DF2": [3.9, 5.6, 6.7], "r²SCAN+rVV10": [3.9, 5.6, 6.8], "optB88-vdW": [3.0, 4.8, 6.1], "RPBE": [4.1, 5.7, 6.8], "range": [1.1, 0.9, 0.7], "range_without_RPBE": [0.9, 0.8, 0.7]}}}, "in_rev-vdW-DF2": {"apart": {"CH2CHCH*": "C to 1 Al and 1 Cu; C to 1 Cu; C to 1 Al", "CHCHCH*": "C to 2 Al; C to 1 Al and 1 Cu", "H*": "H to 1 Al and 1 Cu"}, "along_the_path": {"before": {"eV_against_the_top_on_the_structures_mesh": -0.76, "parting_C5–H7_Å": 1.13, "bonded": "C to 1 Al; C to 1 Al and 1 Cu"}, "top": {"eV_against_the_top_on_the_structures_mesh": 0.0, "parting_C5–H7_Å": 1.72, "bonded": "C to 1 Al; C to 1 Al and 1 Cu; H to 1 Cu"}, "after": {"eV_against_the_top_on_the_structures_mesh": -0.59, "parting_C5–H7_Å": 2.78, "bonded": "C to 1 Al and 1 Cu (×2); H to 1 Al and 1 Cu"}}, "at_the_top": {"bonds_to_the_slab_Å": {"C1–Al(s)": [1.95], "C5–Al(s)": [2.06], "C5–Cu(s)": [2.07], "H7–Cu(s)": [1.58]}, "own_bonds_Å": {"C1–H2": 1.09, "C1–C3": 1.37, "C3–H4": 1.1, "C3–C5": 1.45, "C5–H6": 1.1}, "bader_charge_e": -1.64, "bader_charges_e": {"C1": -0.76, "H2": 0.02, "C3": -0.03, "H4": 0.03, "C5": -0.73, "H6": 0.03, "H7": -0.19}, "work_function_eV": {"clean": 4.6, "with_it": 4.42}, "d_band_centre_of_the_bonded_atoms_when_clean_eV": -3.3, "largest_move_of_a_slab_atom_Å": 1.04, "wavenumbers_cm-1": "1030i 107 151 285 338 426 472 542 657 710 882 925 983 1092 1200 1278 1441 1567 2962 2984 3046", "structure_Å": "C1 0.00 0.00 1.60; H2 0.70 -0.46 2.30; C3 -1.33 0.01 1.94; H4 -1.64 -0.44 2.89; C5 -2.41 0.54 1.13; H6 -3.36 0.64 1.68; H7 -2.51 2.26 1.08; Al(s) 0.45 0.80 -0.12; Al(s) -2.92 -0.54 -0.55; Cu(s) -1.90 1.90 -0.34"}}, "notes_on_the_results": {"doubts": ["CHCHCH* moves an atom of the slab by 1.05 Å, so it doesn't simply lie on the face as that was cut.", "The top moves an atom of the slab by 1.04 Å, so it doesn't simply lie on the face as that was cut."]}, "run_times": ["a search for a fragment's poses with the learned potential PET-MAD (79 atoms): 432 s on 16 vCPUs (Intel Xeon).", "a search for a step's saddles with the learned potential PET-MAD (79 atoms): 645 s on 16 vCPUs (Intel Xeon).", "rev-vdW-DF2 search for a saddle and its ends in our DFT code, with the learned potential PET-MAD choosing the steps (79 atoms): 1,625 s on 16 vCPUs (Intel Xeon).", "rev-vdW-DF2 relaxation of a slab in our DFT code (72 atoms): 53 s on 16 vCPUs (Intel Xeon).", "rev-vdW-DF2 single point on a slab in our DFT code, with a search for lower electronic states, 3 runs (72 to 79 atoms): 18 to 299 s each on 16 vCPUs (AMD EPYC, Intel Xeon).", "r²SCAN+rVV10 single point on a slab in our DFT code, with a search for lower electronic states, 2 runs (72 to 79 atoms): 152 to 421 s each on 16 vCPUs (Intel Xeon).", "optB88-vdW single point on a slab in our DFT code, with a search for lower electronic states, 2 runs (72 to 79 atoms): 28 to 41 s each on 16 vCPUs (AMD EPYC).", "RPBE single point on a slab in our DFT code, with a search for lower electronic states, 2 runs (72 to 79 atoms): 21 to 58 s each on 16 vCPUs (AMD EPYC, Intel Xeon).", "searches for saddles and their ends with a learned potential, and not DFT (79 atoms): 17 s on one shared H100.", "rev-vdW-DF2 force constants of an adsorbate by finite differences in our DFT code, 2 runs (79 atoms): 217 to 423 s each on 16 vCPUs (AMD EPYC, Intel Xeon)."]}